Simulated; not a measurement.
{"formula": "Ba2MoO5", "space_group": "P1", "property": "orbital make-up of the electronic states", "method": {"name": "r²SCAN, with Löwdin's projections of the states", "program": "our DFT code", "known_error": "In our tests on 61 crystals, our DFT code and VASP agreed within 0.05 eV on a centre and 1 point on a share nine times in ten, but another choice of orbitals often changes a share by 10 to 60% of itself, and typically moves a centre by 0.1 eV, or by 0.3 for an early metal's d and 0.7 for a metal's p."}, "notes": ["Our DFT code projects the states on free atoms' orbitals, made orthogonal by Löwdin's method, and our own script averages over energy, so counts and shares are approximate.", "A shell's centre is the mean energy of the middle 80% of its filled states, over all its element's atoms, and its marks are the means around their 10% and 90% points. Its count includes its share of the bonds, so a formally empty shell has one too.", "What a shell has below the lowest energy that is counted, as in the 2s bands of N, O and F, is left out, so its count can be short.", "Energies are from the valence-band top, and states are counted down to −12 eV, or −17 for Ba 5p. A shell may have gaps between its marks, so its centre is a mean and needn't be a level. Weight in a distant band can pull a mark far out, and the centre too.", "The shares of the highest filled and the lowest empty state are means over any states that are degenerate with them. Those within 0.3 eV can differ, since a flatter band nearby can outweigh that state.", "The rest of the states lies in shells that aren't named, such as most elements' outer s, or in no orbital, as between the atoms. Most metals' empty p shells aren't projected on, so their neighbours' counts and shares take in part of that weight.", "The empty d shell of Ba is projected on for the shares, and not for the counts.", "The d shell of Ba is wide enough to take in part of the neighbours' states, so its weight in the filled states can be too high.", "These states are calculated without spin–orbit coupling, which would split Ba 5p.", "The remaining notes are on the crystal's structure and ground state.", "The gap in r²SCAN is typically 20 to 30% too narrow, by our tests."], "caution": "The crystal's structure or ground state is in some doubt; see the notes after the results.", "values": {"filled_shells": {"Ba 5p": {"electrons_per_atom": 5.9, "centre_eV": -10.83, "lower_mark_eV": -11.3, "upper_mark_eV": -9.6}, "Mo 4d": {"electrons_per_atom": 3.5, "centre_eV": -5.22, "lower_mark_eV": -5.7, "upper_mark_eV": -4.8}, "O 2p": {"electrons_per_atom": 5.0, "centre_eV": -2.93, "lower_mark_eV": -5.4, "upper_mark_eV": -0.3}}, "shares_within_0.3_eV_of_the_valence_band_top_percent": {"O 2p": 82, "Ba 5d": 12, "the rest": 6}, "shares_within_0.3_eV_of_the_conduction_band_bottom_percent": {"Mo 4d": 57, "O 2p": 34, "Ba 5d": 4, "the rest": 5}, "shares_of_the_highest_filled_state_percent": {"O 2p": 85, "Ba 5d": 8, "the rest": 6}, "shares_of_the_lowest_empty_state_percent": {"Mo 4d": 59, "O 2p": 33, "Ba 5d": 6, "the rest": 3}}, "structure": {"cell": {"a": 4.436, "b": 11.704, "c": 11.982, "alpha": 90, "beta": 90.26, "gamma": 90.21}, "sites": [["Ba", "1a", 0, 0, 0], ["Ba", "1a", 0.0018, 0.0304, 0.3561], ["Ba", "1a", 0.0064, 0.53, 0.2794], ["Ba", "1a", 0.0198, 0.5007, 0.6353], ["Ba", "1a", 0.5083, 0.2306, 0.1346], ["Ba", "1a", 0.5209, 0.7013, 0.8562], ["Ba", "1a", 0.5223, 0.2012, 0.779], ["Ba", "1a", 0.5331, 0.7308, 0.5002], ["Mo", "1a", 0.1089, 0.929, 0.695], ["Mo", "1a", 0.4198, 0.8022, 0.1953], ["Mo", "1a", 0.4245, 0.3026, 0.4403], ["Mo", "1a", 0.9354, 0.4287, 0.9403], ["O", "1a", 0.0115, 0.8873, 0.5569], ["O", "1a", 0.0146, 0.8332, 0.8061], ["O", "1a", 0.0149, 0.1179, 0.1749], ["O", "1a", 0.021, 0.5733, 0.9057], ["O", "1a", 0.0226, 0.0733, 0.7291], ["O", "1a", 0.0281, 0.618, 0.4603], ["O", "1a", 0.0247, 0.8067, 0.1957], ["O", "1a", 0.0287, 0.3331, 0.8292], ["O", "1a", 0.0295, 0.3083, 0.4399], ["O", "1a", 0.0326, 0.3876, 0.0785], ["O", "1a", 0.504, 0.9239, 0.696], ["O", "1a", 0.5073, 0.1579, 0.4064], ["O", "1a", 0.5111, 0.1128, 0.9597], ["O", "1a", 0.508, 0.658, 0.2298], ["O", "1a", 0.5139, 0.8979, 0.3067], ["O", "1a", 0.5174, 0.3976, 0.3284], ["O", "1a", 0.5162, 0.8441, 0.0575], ["O", "1a", 0.5225, 0.6134, 0.6753], ["O", "1a", 0.5251, 0.3447, 0.578], ["O", "1a", 0.5402, 0.4228, 0.9394]], "relaxed_in": "r²SCAN", "starting_structure": "a calculated one from the Alexandria database"}, "ground_state": {"method": "r²SCAN", "program": "our DFT code", "energy_above_hull_meV_per_atom": 77, "magnetic_order": "none"}, "notes_on_the_results": {"notes": ["The highest energy at which Ba 5p holds most of the states is −9.93 eV, and the next band begins 3.70 eV above that.", "The remaining notes are on the crystal's structure and ground state.", "The crystal lies 77 meV per atom above another structure of this formula, one built by analogy with a form of Ba₂IrO₅, in space group Pna2_1."]}, "run_times": {"this_property": ["Our DFT code, r²SCAN single point with density of states, 2 runs (32 atoms, 54 k-points, 325-point k-mesh for the density of states): 5.2 to 5.4 min each on 16 vCPUs (AMD EPYC).", "Of these, the runs added for the analysis of the shells (methods run: r²SCAN) used 87 vCPU-minutes.", "Of these, the runs added for the analysis of the band edges (methods run: r²SCAN) used 83 vCPU-minutes.", "A calculation may also rest on runs that weren't added for it."]}}